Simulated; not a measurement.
{"formula": "RhNbO4", "space_group": "I4_1md", "property": "Bader charges", "method": {"name": "r²SCAN, with Bader's analysis of the density", "program": "our DFT code", "known_error": "In our tests on over 100 crystals, our DFT code's and VASP's mean charges of an element differed by 0.01 e in the median, and by about 0.3 e at most, in perchlorates, where our DFT code's match a calculation with all the electrons."}, "notes": ["Sites are numbered by element in the order of the structure's list, and are given only where an element's atoms differ by 0.05 e or more.", "A Bader charge is not an oxidation state: in a salt it's usually smaller, and in an alloy it also counts how the atoms share the space.", "Our own script averages the atoms' charges, and gives any maximum of the density on a bond between two like atoms of a non-metal or metalloid to those atoms.", "The remaining notes are on the crystal's structure and ground state.", "In our tests on compounds of Rh, Ir, Pd, Pt or Au with oxygen or a halogen, the gap in r²SCAN was typically 30 to 50% narrower than HSE06's, which may itself be too wide."], "caution": "The crystal's structure or ground state is in some doubt; see the notes after the results.", "values": {"mean_charges_e": {"Rh": 1.48, "Nb": 2.85, "O": -1.08}, "charges_of_unlike_sites_e": {"O1": -1.14, "O2": -1.02}, "mean_basin_volumes_Å3": {"Rh": 11.6, "Nb": 9.0, "O": 11.7}}, "structure": {"cell": {"a": 6.702, "c": 5.99}, "sites": [["Rh", "4a", 0, 0, 0], ["Nb", "4a", 0, 0, 0.4831], ["O", "8b", 0, 0.1955, 0.7423], ["O", "8b", 0, 0.2043, 0.2599]], "relaxed_in": "r²SCAN", "starting_structure": "a calculated one from the Materials Project"}, "ground_state": {"method": "r²SCAN", "program": "our DFT code", "energy_above_hull_meV_per_atom": 12, "magnetic_order": "none"}, "notes_on_the_results": {"notes": ["The remaining notes are on the crystal's structure and ground state.", "The crystal lies 12 meV per atom above another structure of this formula, one from our own calculations in space group P-42_1m."]}, "run_times": {"this_property": ["Our DFT code, r²SCAN single point with Bader charges (12 atoms, 7×7×7 k-mesh): 16 s on 4 vCPUs (AMD EPYC)."]}}